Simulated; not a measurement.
{"formula": "C17H12N2O", "space_group": "P-1", "property": "effective masses", "method": {"name": "r²SCAN+rVV10 without spin–orbit coupling or phonons, as the bare bands' conductivity masses, averaged over each edge's carriers at 300 K", "program": "The DFT code and BoltzTraP2 26.3.1"}, "notes": ["A carrier's mass is the harmonic mean over directions.", "The distance to the next band is the least at one k-point, among the states within 0.1 eV of the edge.", "A density-of-states mass gives the effective density of states at 300 K, and can lie under the conductivity mass where a band isn't parabolic.", "Values are capped at 50 mₑ. A heavier mass is only rough, and the interpolation's noise can make it far too light.", "Coordinates of k are in the reciprocal axes of the conventional cell."], "caution": "The crystal's structure or ground state is in some doubt; see the notes after the results.", "structure": {"cell": {"a": 6.863, "b": 9.302, "c": 10.83, "alpha": 98.78, "beta": 106.42, "gamma": 103}, "sites": [["C", "2i", 0.0331, 0.1174, 0.257], ["C", "2i", 0.0418, 0.9689, 0.2547], ["C", "2i", 0.0589, 0.1473, 0.8735], ["C", "2i", 0.1404, 0.2309, 0.3717], ["C", "2i", 0.1554, 0.9343, 0.3693], ["C", "2i", 0.2034, 0.4155, 0.9478], ["C", "2i", 0.2222, 0.4092, 0.0783], ["C", "2i", 0.253, 0.1957, 0.4861], ["C", "2i", 0.2452, 0.5574, 0.781], ["C", "2i", 0.2588, 0.0471, 0.4848], ["C", "2i", 0.2685, 0.5581, 0.916], ["C", "2i", 0.2675, 0.6414, 0.5854], ["C", "2i", 0.3007, 0.5419, 0.1767], ["C", "2i", 0.3195, 0.6718, 0.725], ["C", "2i", 0.347, 0.6899, 0.0189], ["C", "2i", 0.3622, 0.6827, 0.1474], ["C", "2i", 0.4464, 0.8208, 0.7939], ["H", "2i", 0.0578, 0.8491, 0.0754], ["H", "2i", 0.0585, 0.8564, 0.8319], ["H", "2i", 0.1346, 0.3465, 0.3729], ["H", "2i", 0.194, 0.1205, 0.9379], ["H", "2i", 0.1554, 0.4504, 0.7108], ["H", "2i", 0.1616, 0.8189, 0.3688], ["H", "2i", 0.1781, 0.3016, 0.104], ["H", "2i", 0.3347, 0.2839, 0.5759], ["H", "2i", 0.3115, 0.5359, 0.2775], ["H", "2i", 0.3442, 0.0181, 0.5739], ["H", "2i", 0.3926, 0.8002, 0.9978], ["H", "2i", 0.4195, 0.7863, 0.2241], ["O", "2i", 0.1284, 0.293, 0.8469], ["N", "2i", 0.2219, 0.6144, 0.4713], ["N", "2i", 0.4498, 0.0571, 0.1511]], "relaxed_in": "r²SCAN+rVV10", "starting_structure": "a measured one from the Crystallography Open Database"}, "values": {"electron_mass_mₑ": 5.4, "electron_masses_by_direction_mₑ": {"at 6° from a": 2.8, "at 11° from c": 5.8, "at 3° from the normal to the ac plane": 44}, "electron_density_of_states_mass_mₑ": 5.7, "effective_density_of_conduction_states_at_300_K_per_cm3": 3.4e+20, "conduction_bottom_at": "Γ", "distance_to_the_next_conduction_band_eV": 0.41, "hole_mass_mₑ": 15, "hole_masses_by_direction_mₑ": {"at 2° from b": 10, "at 15° from a": 13, "at 3° from the normal to the ab plane": "over 50"}, "hole_density_of_states_mass_mₑ": 8.2, "effective_density_of_valence_states_at_300_K_per_cm3": 5.9e+20, "valence_top_at": "zone-boundary point k = (0, 0, 0.5)", "distance_to_the_next_valence_band_eV": 0.19}, "ground_state": {"method": "r²SCAN+rVV10", "program": "dft", "energy_above_hull_meV_per_atom": 273, "magnetic_order": "none"}, "notes_on_the_results": {"notes": ["Holes, whose edge lies at the zone-boundary point k = (0, 0, 0.5): 10.1 mₑ at 2° from b, 13.2 at 15° from a and 51 at 3° from the normal to the ab plane, with a harmonic mean of 15.4. Their density-of-states mass, with all bands and valleys, is 8.22 mₑ. At the edge's own wavevector, the next band lies 0.30 eV lower. Among the states within 0.1 eV of the edge, that vertical distance falls to about 0.19 eV.", "The remaining notes are on the crystal's structure and ground state.", "Its volume ends 8% smaller than in the measured structure from which it began. The calculation leaves out thermal and zero-point expansion.", "In our tests on crystals of molecules, so narrow a gap in r²SCAN+rVV10 was typically 25 to 40% narrower than HSE06's, which may itself be too narrow."], "on_the_method": {"known_error": "We have no test on crystals of molecules or on bands as narrow as its electrons' and holes', whose masses depend strongly on the functional, and whose real carriers often hop as small polarons."}}, "run_times": {"this_property": ["r²SCAN+rVV10 single point with band energies, 4 runs (64 atoms, 18 k-points): from 25 s (bands at 50 k-points) to 46 s (bands at 320 k-points) on 16 vCPUs, summing to 2.6 min.", "BoltzTraP2, band interpolation and Boltzmann transport (64 atoms, 6 bands, 276 irreducible k-points): 4 s on 4 vCPUs (AMD EPYC).", "Together these used 41 vCPU-minutes."]}}